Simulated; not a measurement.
{"formula": "GeTe", "space_group": "Pnma", "property": "spin–orbit splittings at the band edges", "method": {"name": "r²SCAN with spin–orbit coupling", "program": "dft", "known_error": "In our tests on 11 semiconductors with no atom heavier than tellurium, r²SCAN's split-off energies were typically 5% under the measured ones (in Carrier and Wei, arXiv:cond-mat/0403409), while its gaps are usually too narrow, and its spin splittings have had only one test against measurement (Sakano et al., arXiv:1205.3005)."}, "notes": ["The bands, and so the gap, were made self-consistent with spin–orbit coupling, with no atom moved.", "The crystal has an inversion, which with time reversal keeps every level twofold, so no band's spins are split.", "Coordinates of k are in the reciprocal axes of the conventional cell."], "caution": "The crystal's structure or ground state is in some doubt; see the notes after the results.", "structure": {"cell": {"a": 11.819, "b": 4.141, "c": 4.633}, "sites": [["Ge", "4c", 0.13, 0.25, 0.0944], ["Te", "4c", 0.358, 0.25, 0.9926]], "relaxed_in": "r²SCAN+rVV10", "starting_structure": "a calculated one from the Materials Project"}, "values": {"r²SCAN_gap_without_the_coupling_eV": 0.32, "r²SCAN_gap_with_the_coupling_eV": 0.27, "valence_top_at": "near k = (0, 0, 0.38)", "conduction_bottom_at": "near k = (0, 0, 0.1)", "valence_spin_splitting_meV": 0, "valence_spin_splitting_coefficient_α_eV_Å": 0, "conduction_spin_splitting_meV": 0, "conduction_spin_splitting_coefficient_α_eV_Å": 0}, "measured": ["Measured on GeTe (distorted rock salt, R3m): band gap 0.6 eV.", "Measured on GeTe (amorphous): optical gap 0.7 eV (298 K, Tauc gap).", "Measured on GeTe (R3m): optical gap 0.8 eV (crystalline, approximate absorption edge, probably Burstein-shifted above the true gap)."], "ground_state": {"method": "r²SCAN+rVV10", "program": "dft", "energy_above_hull_meV_per_atom": 57, "magnetic_order": "none"}, "notes_on_the_results": {"notes": ["Without the coupling, neither edge is a threefold level that lies clear of the other bands, so no split-off energy is given.", "The remaining notes are on the crystal's structure and ground state.", "Started from a learned potential's guess instead, DFT relaxes the crystal into another form, with space group Pnma and 26.71 Å³ per atom, which is 15 meV per atom lower.", "The crystal lies 57 meV per atom above another structure of this formula, one from Alexandria in space group R-3m.", "Another structure of this formula, one from the Materials Project in space group R3m, lies 32 meV per atom below the crystal.", "In r²SCAN+rVV10, a gap as narrow as this crystal's is often half the real one, or less."]}, "run_times": {"this_property": ["r²SCAN single point, 2 runs (8 atoms): 7 s (36 k-points) and 11 s (168 k-points) on 4 vCPUs (AMD EPYC).", "r²SCAN single point with band energies (8 atoms, 100 k-points, bands at 125 k-points): 5 s on 16 vCPUs (AMD EPYC).", "r²SCAN single point with band energies, 2 runs (8 atoms, 100 k-points): 8 s (bands at 28 k-points) and 9 s (bands at 19 k-points) on 4 vCPUs (AMD EPYC).", "r²SCAN+SOC single point with band energies (8 atoms, 72 k-points, with a search for the band edges): 2.7 min on 16 vCPUs (AMD EPYC).", "Together these used 47 vCPU-minutes."]}}